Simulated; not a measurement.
{"material": "amorphous SiO₂/largely crystalline HfO₂ with an oxide layer of 50% Ca and 50% La, at 3.6×10¹⁴ cations/cm²", "family": "thinner and thicker dipole layers between amorphous silica and largely crystalline hafnia", "design": {"dopant": "Ca", "codopant": "La", "share": 50, "cations": 4}, "added_cations_1e14_per_cm2": {"Ca": 1.81, "La": 1.81}, "method": "Learned potentials made this structure. NEP89 quenched the two films, and PET-MAD relaxed them, and then, with every mass set to 25 u, melted the middle of the stack at 5000 K, held it at 3200 K for 4.5 ps, cooled it to 1400 K in 9 ps and then to 100 K, and relaxed it. r²SCAN at 500 eV (PAW, Γ point, dipole correction) then relaxed it for up to 12 steps, towards 0.12 eV/Å. Atoms tagged 0 stayed where the potentials put them, and those tagged 2 moved as one body. The undoped stacks' and crystalline oxides' values were calculated beforehand in the DFT code, with the same PAW files. A threshold shift is the vacuum step of a blank, which is the same stack with a layer of HfO₂, less this stack's. The blank's layer has as many cations as this one. What HSE06 adds to the blank is taken from a blank with eight. No cell was tested for whether bonds still join the silica to the hafnia.", "check_against_measurements": "At this dose the method failed its check. With La, Al and Y, mean shifts from the blank were 0.165 V off, where predicting no shift gives 0.166, though the three came out in the measured order. From the stack with no layer, which wasn't the check's zero, they were 0.05 V off. The measured values were interpolated or scaled from other doses, and the other elements and quantities are unchecked at this one. No measured shift was compared for Ca. Measured with La alone, in other stacks: −55 mV for each 10¹⁴/cm² (Suarez-Segovia et al., IEEE Electron Device Letters), and −0.35 V from a cap of unknown dose (Sato et al., VLSI Symposium 2008).", "limits": "There is no silicon channel, gate metal or fixed charge, and the layer was put at the interface by hand. The potentials have no explicit long-range electrostatics. PET-MAD's energies favour large dipoles more than r²SCAN's do, so it probably exaggerates differences between layers. The slab's free faces can set its gap. The melt's height is fixed by an assumed volume for each oxide, which the added thickness mostly repeats.", "note": "This is one small glass. Its step scatters from glass to glass by 0.6 to 1.2 V, depending on the layer, so only the mean of many is a prediction. A state's shares are as the DFT code divides it among the atoms, and another division would give other shares.", "zero_of_the_shifts": "The blank only adds HfO₂ to HfO₂, which should shift nothing, yet its vacuum step lies 0.21 ± 0.05 V from that of the stack with no layer, for an unknown cause. So the zero of these shifts is unsure by about that much, and those from the blank were mostly more negative than the measured ones.", "threshold_shift_of_all_cells_V": {"mean": -0.35, "standard_error": 0.078, "cells": 127, "mean_from_the_stack_with_no_layer": -0.136}, "r2SCAN": {"vacuum_step_hafnia_less_silica_eV": -2.074, "slab_gap_eV": 3.88, "highest_filled_state_shares": {"O": 0.96, "Si": 0.03, "Hf": 0.0, "La": 0.0, "Ca": 0.0}, "lowest_empty_state_shares": {"O": 0.38, "Si": 0.0, "Hf": 0.58, "La": 0.0, "Ca": 0.04}, "threshold_shift_V": 0.991, "largest_force_left_eV_per_angstrom": 0.115, "dopants": {"Ca": {"effective_coordination_number": 4.76, "oxygen_bond_angstrom": 2.344, "share_of_its_oxygens_on_Si": 0.5, "share_of_its_oxygens_on_Hf": 0.7}, "La": {"effective_coordination_number": 5.1, "oxygen_bond_angstrom": 2.417, "share_of_its_oxygens_on_Si": 0.55, "share_of_its_oxygens_on_Hf": 0.64}}, "Si_O_Si_bridges": 45, "oxygens_on_one_Si": 7, "O_O_bonds": 0}, "structure_from_the_learned_potentials": {"cell_angstrom": [10.5, 10.5, 28.0], "elements": "O O Si Si Si Si O Si O O O Si O O O O O O O O Si Si Si Si O O O O O O O Si O O O O O O Si O Si O O O Si Si Si Si O O Si Si Si O O O Si O O O O O O Si Si Si O O O O O O Hf O O O Hf O Hf O O Hf Hf O Hf O O O O Hf O Hf Hf O O O O O O O O O O O O O O O O Hf O O Hf Hf O Hf O O O O Hf Hf Hf O Hf Hf Hf Hf O O O O O O Hf O O O O Hf Hf O O Hf O La O O Ca La Ca O O", "tags": "010000111110011101010010010000100010011011011011111011111011000100110000112111222221222122211122112221212111111212222112121212211211222112112121111111111", "positions_angstrom": [[1.488, 1.186, 7.076], [3.574, 1.158, 10.323], [5.208, 3.607, 6.42], [2.001, 6.512, 8.641], [0.108, 1.765, 7.77], [2.524, 10.424, 6.85], [9.943, 2.923, 11.337], [8.275, 1.763, 13.451], [2.792, 2.745, 12.181], [3.171, 0.129, 12.792], [7.2, 2.502, 12.445], [10.142, 4.735, 8.07], [2.964, 9.984, 8.369], [9.874, 8.064, 10.274], [4.85, 9.364, 10.039], [5.898, 9.981, 12.296], [0.076, 7.246, 5.276], [0.688, 0.34, 17.022], [6.92, 10.474, 6.288], [2.237, 6.537, 15.11], [5.449, 0.636, 6.622], [6.545, 5.991, 6.562], [4.721, 5.888, 11.689], [3.738, 6.014, 6.285], [5.057, 3.62, 8.036], [6.519, 3.749, 10.125], [7.717, 6.801, 5.806], [5.443, 2.107, 5.943], [2.614, 6.814, 5.452], [1.752, 9.341, 5.918], [1.873, 7.143, 10.153], [5.653, 4.68, 9.1], [9.348, 0.839, 7.261], [1.266, 7.563, 7.645], [7.397, 8.559, 10.771], [9.539, 5.99, 7.25], [3.376, 6.123, 7.87], [5.319, 7.425, 11.822], [9.554, 4.43, 10.926], [9.103, 8.836, 6.391], [5.859, 8.822, 11.156], [0.24, 1.698, 9.359], [10.342, 3.314, 7.29], [9.45, 0.936, 12.704], [6.902, 3.906, 11.704], [9.23, 7.217, 6.206], [2.66, 1.253, 11.679], [6.277, 10.035, 13.842], [4.632, 5.477, 10.116], [9.187, 4.494, 9.347], [10.198, 1.325, 10.931], [4.172, 0.146, 9.247], [3.314, 0.333, 14.411], [8.225, 4.826, 11.767], [0.118, 5.58, 11.323], [0.669, 7.653, 12.668], [0.506, 7.16, 11.11], [7.96, 9.428, 8.486], [1.123, 0.699, 11.51], [9.183, 0.106, 10.442], [6.523, 4.466, 5.994], [3.907, 4.44, 5.857], [3.986, 0.092, 6.103], [8.662, 9.168, 9.96], [1.427, 7.761, 6.028], [8.323, 10.082, 7.059], [5.696, 4.749, 12.394], [2.803, 1.732, 14.888], [5.176, 6.732, 6.095], [1.083, 5.178, 8.681], [6.45, 5.825, 8.212], [5.37, 0.556, 8.242], [7.259, 2.049, 18.683], [3.712, 5.275, 17.112], [7.427, 4.429, 20.901], [7.587, 2.988, 16.981], [3.744, 6.835, 18.437], [9.631, 8.066, 14.973], [7.427, 8.21, 22.28], [0.432, 6.963, 20.699], [3.927, 4.435, 20.911], [5.678, 5.546, 21.185], [3.925, 8.213, 22.286], [9.24, 5.697, 19.149], [5.677, 0.301, 21.193], [0.427, 4.434, 20.911], [9.177, 1.664, 22.673], [8.973, 5.571, 14.677], [2.176, 1.669, 22.68], [3.927, 2.965, 22.304], [5.677, 1.666, 22.671], [0.315, 6.51, 14.62], [5.728, 4.55, 16.739], [5.466, 3.204, 18.486], [2.177, 9.361, 22.717], [2.177, 4.113, 22.724], [2.011, 5.722, 18.998], [9.147, 8.257, 18.748], [9.173, 4.109, 22.722], [0.43, 9.688, 20.901], [3.919, 1.716, 20.717], [5.891, 0.6, 18.929], [2.176, 6.919, 22.664], [10.408, 3.414, 17.553], [7.426, 1.711, 20.715], [2.314, 2.949, 18.11], [3.482, 5.923, 12.689], [5.665, 6.142, 18.897], [4.126, 8.263, 17.085], [3.921, 1.884, 18.6], [5.043, 3.449, 15.405], [3.915, 6.964, 20.7], [7.67, 6.865, 18.576], [0.429, 8.211, 22.285], [5.679, 9.357, 22.712], [2.177, 0.307, 21.198], [7.427, 9.684, 20.894], [7.211, 8.082, 17.044], [7.378, 0.62, 14.253], [3.925, 9.688, 20.901], [1.634, 4.651, 17.122], [0.427, 2.964, 22.305], [2.372, 9.804, 17.226], [9.178, 6.914, 22.652], [0.237, 7.188, 18.66], [9.177, 5.545, 21.184], [2.177, 5.551, 21.189], [7.688, 7.093, 15.379], [1.976, 8.246, 18.44], [5.68, 4.111, 22.723], [4.898, 10.351, 14.708], [0.248, 6.206, 16.89], [5.675, 6.917, 22.651], [0.429, 1.716, 20.718], [7.427, 2.962, 22.301], [2.219, 0.529, 19.103], [7.749, 5.523, 16.923], [9.176, 9.354, 22.71], [3.929, 0.548, 17.168], [9.146, 4.016, 16.021], [9.178, 0.301, 21.194], [5.822, 6.157, 15.333], [7.425, 6.958, 20.697], [0.486, 1.663, 18.443], [0.836, 4.338, 15.265], [3.189, 3.849, 14.056], [8.857, 2.742, 14.575], [2.445, 9.59, 15.093], [0.232, 9.756, 13.644], [4.091, 7.51, 14.506], [5.788, 9.78, 16.958], [9.075, 1.107, 18.945], [6.638, 8.567, 14.391]]}, "structure_after_r2SCAN": {"cell_angstrom": [10.5, 10.5, 28.0], "elements": "O O Si Si Si Si O Si O O O Si O O O O O O O O Si Si Si Si O O O O O O O Si O O O O O O Si O Si O O O Si Si Si Si O O Si Si Si O O O Si O O O O O O Si Si Si O O O O O O Hf O O O Hf O Hf O O Hf Hf O Hf O O O O Hf O Hf Hf O O O O O O O O O O O O O O O O Hf O O Hf Hf O Hf O O O O Hf Hf Hf O Hf Hf Hf Hf O O O O O O Hf O O O O Hf Hf O O Hf O La O O Ca La Ca O O", "tags": "010000111110011101010010010000100010011011011011111011111011000100110000112111222221222122211122112221212111111212222112121212211211222112112121111111111", "positions_angstrom": [[1.488, 1.186, 7.076], [3.541, 1.247, 10.205], [5.208, 3.607, 6.42], [2.001, 6.512, 8.641], [0.108, 1.765, 7.77], [2.524, 10.424, 6.85], [9.971, 3.046, 11.332], [8.282, 1.966, 13.459], [2.722, 2.878, 12.009], [3.183, 0.24, 12.601], [7.181, 2.662, 12.47], [10.142, 4.735, 8.07], [2.964, 9.984, 8.369], [9.908, 8.158, 10.243], [4.825, 9.375, 10.037], [5.969, 10.254, 12.11], [0.076, 7.246, 5.276], [0.734, 1.02, 16.845], [6.92, 10.474, 6.288], [2.28, 6.581, 15.092], [5.449, 0.636, 6.622], [6.545, 5.991, 6.562], [4.738, 6.02, 11.674], [3.738, 6.014, 6.285], [5.057, 3.62, 8.036], [6.52, 3.777, 10.137], [7.717, 6.801, 5.806], [5.443, 2.107, 5.943], [2.614, 6.814, 5.452], [1.752, 9.341, 5.918], [1.906, 7.184, 10.131], [5.653, 4.68, 9.1], [9.348, 0.839, 7.261], [1.266, 7.563, 7.645], [7.418, 8.598, 10.781], [9.539, 5.99, 7.25], [3.376, 6.123, 7.87], [5.312, 7.571, 11.849], [9.559, 4.546, 10.917], [9.103, 8.836, 6.391], [5.889, 8.931, 11.14], [0.202, 1.757, 9.36], [10.342, 3.314, 7.29], [9.4, 1.1, 12.674], [6.899, 4.045, 11.694], [9.23, 7.217, 6.206], [2.618, 1.379, 11.533], [6.273, 10.293, 13.673], [4.664, 5.546, 10.115], [9.179, 4.556, 9.348], [10.141, 1.431, 10.922], [4.172, 0.146, 9.247], [3.29, 0.488, 14.197], [8.226, 4.954, 11.738], [0.109, 5.712, 11.33], [0.767, 7.833, 12.588], [0.543, 7.271, 11.062], [7.96, 9.428, 8.486], [1.076, 0.804, 11.49], [9.141, 0.179, 10.457], [6.523, 4.466, 5.994], [3.907, 4.44, 5.857], [3.986, 0.092, 6.103], [8.668, 9.23, 9.956], [1.427, 7.761, 6.028], [8.323, 10.082, 7.059], [5.718, 4.904, 12.39], [2.703, 1.854, 14.675], [5.176, 6.732, 6.095], [1.083, 5.178, 8.681], [6.45, 5.825, 8.212], [5.37, 0.556, 8.242], [7.3, 2.695, 18.487], [3.873, 6.022, 17.026], [7.476, 5.215, 20.704], [7.46, 3.54, 16.699], [3.826, 7.56, 18.31], [9.622, 8.453, 14.727], [7.477, 8.996, 22.083], [0.482, 7.749, 20.502], [3.977, 5.221, 20.714], [5.728, 6.332, 20.987], [3.975, 8.999, 22.089], [9.319, 6.424, 18.963], [5.727, 1.087, 20.996], [0.477, 5.22, 20.713], [9.227, 2.45, 22.476], [8.987, 5.96, 14.471], [2.226, 2.455, 22.483], [3.977, 3.751, 22.107], [5.727, 2.452, 22.473], [0.313, 6.85, 14.467], [5.717, 5.032, 16.587], [5.54, 3.889, 18.423], [2.227, 10.147, 22.52], [2.227, 4.899, 22.526], [2.051, 6.433, 18.776], [9.179, 8.941, 18.44], [9.223, 4.895, 22.525], [0.48, 10.474, 20.703], [3.969, 2.502, 20.52], [5.946, 1.277, 18.744], [2.225, 7.705, 22.467], [10.386, 4.085, 17.417], [7.475, 2.497, 20.518], [2.373, 3.648, 17.792], [3.48, 6.062, 12.657], [5.734, 6.867, 18.796], [4.221, 8.91, 16.928], [3.951, 2.585, 18.347], [4.665, 3.893, 15.529], [3.965, 7.75, 20.503], [7.71, 7.512, 18.354], [0.479, 8.997, 22.088], [5.729, 10.143, 22.515], [2.227, 1.093, 21.001], [7.477, 10.47, 20.697], [7.189, 8.628, 16.772], [7.334, 0.851, 14.264], [3.975, 10.474, 20.703], [1.758, 5.414, 16.865], [0.477, 3.75, 22.108], [2.41, 10.489, 17.03], [9.228, 7.7, 22.455], [0.272, 7.883, 18.439], [9.227, 6.331, 20.987], [2.226, 6.337, 20.992], [7.76, 7.524, 15.198], [2.016, 8.968, 18.255], [5.73, 4.897, 22.526], [4.877, 10.582, 14.518], [0.305, 6.883, 16.664], [5.725, 7.703, 22.454], [0.479, 2.502, 20.521], [7.477, 3.748, 22.104], [2.288, 1.284, 18.904], [7.844, 6.079, 16.801], [9.226, 10.14, 22.513], [4.007, 1.177, 16.982], [9.159, 4.438, 15.824], [9.228, 1.087, 20.996], [5.95, 6.448, 15.094], [7.475, 7.744, 20.499], [0.529, 2.37, 18.247], [0.696, 4.745, 15.097], [2.917, 4.024, 13.906], [8.922, 2.976, 14.515], [2.415, 9.806, 14.964], [0.31, 10.028, 13.49], [4.161, 7.7, 14.503], [5.877, 10.434, 16.756], [9.13, 1.781, 18.776], [6.625, 8.798, 14.106]]}, "run_times": ["melt and quench of 2 cells with the learned potential PET-MAD, 64 runs (153 atoms): 2,078 to 5,791 s each on 4 vCPUs (AMD EPYC, Intel Xeon).", "r²SCAN relaxation, 127 runs (153 atoms): 92 to 796 s each on 16 vCPUs (AMD EPYC, Intel Xeon).", "HSE06 single point, 4 runs (153 atoms): 467 to 1,190 s each on 16 vCPUs (AMD EPYC, Intel Xeon)."]}